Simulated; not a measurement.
{"formula": "LaMnCoSi2", "space_group": "I-4m2", "property": "magnetic ground state among collinear orders", "method": {"name": "r²SCAN", "program": "dft", "known_error": "On metals of V to Ni other than oxides and halides in our tests, it told rightly whether a magnet has a net moment or is an antiferromagnet in 82 of 96, made strong magnets' net moments 14% too large on average, and gave moments to 13 of 22 that have no magnetic order. Its competing phases and elements may have used any of our builds. Put on one zero, their energies agreed within 0.13 meV per atom in nine of ten, but about one magnetic run in fifty ended in another state."}, "notes": ["The moments are spins alone, and a site's is that within a sphere whose radius is about 0.4 of its atom's shortest bond.", "r²SCAN puts the magnetic metals Cr, Fe and Co too low in energy beside many of their compounds, so one that has been made can seem unstable, most of all where that element is among its competing phases.", "Plain r²SCAN's moments in the antiferromagnetic metals that we tested were about right where the measured ones are large, but 1 to 2 μB too high where those are about 2 μB or less. Plain r²SCAN also gives moments, small or large, to many metals that have no magnetic order."], "caution": "Some of these results are doubtful; see the notes after them.", "structure": {"cell": {"a": 4.091, "c": 10.289}, "sites": [["La", "2a", 0, 0, 0], ["Mn", "2c", 0, 0.5, 0.25], ["Co", "2d", 0, 0.5, 0.75], ["Si", "4e", 0, 0, 0.3738]], "relaxed_in": "r²SCAN", "starting_structure": "a calculated one from the Open Quantum Materials Database"}, "values": {"magnetic_order": "antiferromagnetic", "kind_of_order_is_decided_in_this_method": true, "net_moment_μB_per_formula_unit": 0.0, "site_moments_μB": {"Mn": [3.26, -3.26], "Co": [1.24, -1.24], "Si": [0.07, -0.07]}, "list_of_orders": [{"order": "the ground state's order (spins opposed in all of the Co–Mn pairs at 2.90 Å, none of the Mn–Mn pairs at 4.11 Å and none of the Co–Mn pairs at 5.11 Å)", "energy_meV_per_magnetic_atom": -14.5}, {"order": "Co opposed to Mn (spins opposed in all of the Co–Mn pairs at 2.90 Å, none of the Mn–Mn pairs at 4.11 Å and all of the Co–Mn pairs at 5.11 Å)", "energy_meV_per_magnetic_atom": 0}, {"order": "spins opposed in half of the Co–Mn pairs at 2.90 Å, half of the Mn–Mn pairs at 4.11 Å and half of the Co–Mn pairs at 5.11 Å (1.0 μB on Co)", "energy_meV_per_magnetic_atom": 53}]}, "ground_state": {"method": "r²SCAN", "program": "dft", "energy_above_hull_meV_per_atom": 27}, "notes_on_the_results": {"notes": ["By their coarse meshes of k-points, the list's energies can be several meV off.", "Spins are opposed in all of the Co–Mn pairs at 2.89 Å and in none of the Co–Co pairs at 4.09 Å. The spins form alternating (100) layers, 2.0 Å apart.", "This is the lowest state found from nine collinear starts. The list's distances and energies, per Mn or Co atom, are from rougher runs with fewer k-points, on the structure relaxed from parallel spins. With the two compared states relaxed and with the full k-points, this state lies 16.4 meV per Mn or Co atom below the state that parallel spins led to. Some spins of a parallel start turned over by themselves, so there is no relaxed parallel state to compare with. The list leaves out further states, from +55 up."]}}